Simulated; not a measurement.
{"formula": "CaZrO3", "space_group": "R3c", "property": "effective masses", "method": {"name": "r²SCAN without spin–orbit coupling or phonons, as the bare bands' conductivity masses, averaged over each edge's carriers at 300 K", "program": "The DFT code and BoltzTraP2 26.3.1", "known_error": "We have no test on bands as narrow as its holes', whose masses depend strongly on the functional, and whose real carriers often hop as small polarons, while in our tests the electrons' masses of 12 semiconductors were 8% off HSE06's."}, "notes": ["A carrier's mass is the harmonic mean over directions.", "The distance to the next band is the least at one k-point, among the states within 0.1 eV of the edge.", "Coordinates of k are in the reciprocal axes of the conventional cell.", "The remaining notes are on the crystal's structure and ground state.", "The gap in r²SCAN is typically 20 to 30% too narrow, by our tests."], "structure": {"cell": {"a": 5.653, "c": 14.361}, "sites": [["Ca", "6a", 0, 0, 0], ["Zr", "6a", 0, 0, 0.2253], ["O", "18b", 0.075, 0.3481, 0.2942]], "relaxed_in": "r²SCAN", "starting_structure": "a calculated one from the Open Quantum Materials Database"}, "values": {"electron_mass_mₑ": 2.2, "electron_masses_by_direction_mₑ": {"in the ab plane": 3.4, "along c": 1.3}, "electron_density_of_states_mass_mₑ": 5.4, "effective_density_of_conduction_states_at_300_K_per_cm3": 3.1e+20, "conduction_bottom_at": "near k = (0.02, 0.13, 0.04)", "distance_to_the_next_conduction_band_eV": 0.07, "hole_mass_mₑ": 3.9, "hole_masses_by_direction_mₑ": {"in the ab plane": 3.7, "along c": 4.4}, "hole_density_of_states_mass_mₑ": 12, "effective_density_of_valence_states_at_300_K_per_cm3": 1e+21, "valence_top_at": "near k = (0.14, 0.43, 1)", "distance_to_the_next_valence_band_eV": 0.0}, "ground_state": {"method": "r²SCAN", "program": "dft", "energy_above_hull_meV_per_atom": 12, "magnetic_order": "none"}, "notes_on_the_results": {"notes": ["The remaining notes are on the crystal's structure and ground state.", "The crystal lies 12 meV per atom above another structure of this formula, a measured one (COD 1532747) in space group Pnma."]}, "run_times": {"this_property": ["r²SCAN single point with band energies, 3 runs (10 atoms, 4×4×4 k-mesh): from 6 s (bands at 2 k-points) to 13 s (bands at 68 k-points) on 4 vCPUs, summing to 30 s.", "r²SCAN single point with band energies, 4 runs (10 atoms, 4×4×4 k-mesh): from 9 s (bands at 291 k-points) to 12 s (bands at 320 k-points) on 16 vCPUs (AMD EPYC), summing to 45 s.", "BoltzTraP2, band interpolation and Boltzmann transport (10 atoms, 9 bands, 627 irreducible k-points): 50 s on 4 vCPUs (AMD EPYC).", "Together these used 17 vCPU-minutes."]}}